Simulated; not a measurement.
{"film": "amorphous In–Ga–Zn oxide (In:Ga:Zn = 4:1:1)", "defect": "one added Cl", "series": "Added Cl atoms in amorphous In–Ga–Zn oxide (In:Ga:Zn = 4:1:1), from site to site", "method": "Plane-wave PAW DFT in our DFT code, at the one k-point (¼, ¼, ¼) and at the film's own fixed lattice. r²SCAN found the structures, with the middle of a smooth cutoff at 330 eV in the searches and then at 540 eV. HSE06, DD-PBE0 and HISS are single points at those structures, at 510 eV. DD-PBE0 has 1/ε∞ = 0.257 of exact exchange, by the film's calculated ε∞, and HISS is a double range-separated hybrid. An even number of electrons was relaxed without spin, and then tested for a lower magnetic state in r²SCAN, but not in the hybrids. \"HSE06, relaxed\" is no single point, but has each structure converged again in HSE06. At each charge DFT relaxed starting structures about the site. Where a first round of those gave a form of the wanted sort, with an even number of electrons, a learned potential proposed more. The lowest form of that sort was taken, which needn't be the lowest in the cell. Where hops were searched, it then settled, step by step, into any lower minimum that it reaches with its charge kept, either over less than 0.2 eV or, if that minimum is no hop away, by a way no higher than its lowest hop. The film wasn't annealed about it. Only the ion Cl⁻ was searched, between the film's atoms or in the place of an O that it pushes out. The first starts lay within about 3.5 Å of the chosen O, and were followed wherever they relaxed to. A formation energy has the Fermi level at the same method's conduction edge, counts Cl from ½Cl₂ at rest, and has Kumagai and Oba's correction for a charge's images. The edges are from a 2×2×2 mesh through Γ. Electrons that spread over more than a quarter of the atoms are the band's, and give no value. Atoms' charges and spins, lengths and harmonic wavenumbers are r²SCAN's, the last with all but the defect's own atoms held. A free energy adds the ideal gases, those atoms' modes and an O₂'s spin states, less the chosen O's three modes for each O of the film that those atoms include or replace, and no other change in the film's vibrations or edges. To see whether the glass itself had relaxed, each of r²SCAN's forms was undone and relaxed, which can miss a gain. A form one hop away wasn't, and may include one. It's the end of a hop that was recorded, and others may end lower. In, Ga and Zn count as bonded to O, F or N within 2.65, 2.35 and 2.5 Å, and to Cl within 0.35 more. Two anions are bonded within 2.1 Å, or 2.3 with Cl. A metal's count of O leaves out an added O₂. Its bond to O is broken or made if it passes that length by 0.15 Å on both sides. Coordinates are in Å from the middle of the defect's anions, or from the O that has most of a lone hole, as are a form's distances to the chosen site and to other forms. The film's change leaves out any atom that is added or taken out, with its bonds.", "film's_making": "The film is modelled by 7 cubic, periodic and stoichiometric cells of 174 atoms, with no surface and no hydrogen of their own. A learned potential cooled each from a melt, at 10 K/ps from 1,900 to 700 K, at no pressure. 1 more of this film's cells was dropped for beginning to crystallise. r²SCAN relaxed the cells to zero pressure, though a cube keeps a shear stress of about 1 GPa, and aged them: it put a vacancy (neutral, and +2) or a proton at each O, or a hydride beside each metal atom, relaxed, undid that and relaxed again, and kept any form that was over 0.04 eV lower with no O–O or metal–metal bond. A wider search can still find lower ones. A sputtered or ALD film isn't made so, and its structure may differ.", "known_errors": "At 30 sites of ten such defects in three compositions, r²SCAN's search was repeated with up to twice the starts and other random shakes. Of their 55 forms, 51 kept their energy within 0.05 eV. The other four differed by 0.3 to 0.5 eV (20 to 35% of r²SCAN's mean gap), two each way, so a search can miss a lower form. In cells four times as large, relaxed again in r²SCAN at the lower cutoff and with no new search, 55 formation energies moved by 0.13 eV, and 39 levels by 0.12 (root mean squares; both about 9% of that gap). Those of charged added O, of two holes and of two trapped electrons moved by up to 0.5. At the same structures, 16 r²SCAN levels differed in VASP by 0.04 eV, and 47 formation energies by 0.08 (root mean squares; 3 and 6% of that gap).", "lab_check": "No energy or level of this defect in an amorphous film was compared with a measurement, so those and their trends with composition are unchecked. In crystals, the enthalpies of making ZnCl₂, GaCl₃ and InCl₃ from their metals' oxides and Cl₂, with O₂ given off, were compared with measured ones, at 298 K and with r²SCAN's harmonic modes. HSE06's were 0.06 eV off for each Cl (a root mean square; 25% of these small enthalpies), within our bar of 0.2 eV, r²SCAN's 28%, DD-PBE0's 24% and HISS's 9%. HSE06's changes between metals were off by 12% of the measured changes, within our bar of 50%. None has dispersion, which would lower these open crystals, so errors may cancel there. HSE06's gap of amorphous InGaZnO₄ is 21% under measured ones, and DD-PBE0's and HISS's are 8 to 9% over.", "cell": {"atoms": "In48 Ga12 Zn12 O102", "side_Å": 13.24, "film's_density_g/cm³": 6.37}, "site": "cell 7, site 169, an O that was chosen at random, apart from its cell's others", "cell's_gap_eV": {"r²SCAN": 1.05, "HSE06": 2.12, "DD-PBE0": 2.87, "HISS": 3.0, "HSE06, relaxed": 2.22}, "calculated_static_permittivity_in_the_correction": 14.0, "charges": [{"charge": "−1", "starting_structures": "45", "it_is": "a chloride ion", "its_anions": [{"atom": "Cl", "its_metals_(and_how_many_O_each_has)": "In at 2.59 Å (4 O), In at 2.72 Å (5 O), In at 2.72 Å (4 O)", "Bader_charge_e": -0.69}], "from_the_chosen_site_Å": 5.89, "film's_change": {"furthest_move": "O by 1.11 Å", "move_over_0.5_Å": "3 O", "bonds_made": "1 In–O"}, "atoms_within_3.5_Å_xyz": "Cl 0.00 0.00 0.00; In 2.33 0.56 -0.97; In 0.06 -1.95 1.90; In -2.26 -1.37 -0.66; O -1.35 2.41 0.38; O -1.00 -2.71 0.23; O 1.94 -1.13 -2.09; O -1.23 -0.54 2.76; O 3.01 0.10 0.90; O 1.51 2.38 -1.39; O -1.88 -0.65 -2.54; In -2.18 1.45 1.99; O 1.78 -2.69 0.76; In 0.14 -0.79 -3.22; O -3.25 -0.25 0.81; In 0.42 3.43 0.06", "its_own_atoms'_wavenumbers_cm⁻¹": [259, 210, 138], "formation_energy_eV": {"r²SCAN": -0.63, "HSE06": -0.45, "DD-PBE0": -0.8, "HISS": -0.99, "HSE06, relaxed": -0.49}, "of_which_the_images'_correction_in_r²SCAN_eV": 0.08, "to_add_for_a_free_energy_eV": {"against": "1 bar of Cl₂", "100 °C": 0.34}}], "note_on_the_runs": "A run of rough relaxations has up to four, with the time of all and the steps of the longest.", "run_times": ["rough r²SCAN relaxations of a search, in our DFT code, 13 runs (174 to 175 atoms): 117 to 2,821 s each on 4 vCPUs (AMD EPYC, Intel Xeon).", "relaxations with a learned potential, and not DFT (175 atoms): 7 s on one shared H100.", "r²SCAN relaxation and single point, in our DFT code (175 atoms): 204 s on 8 vCPUs (AMD EPYC).", "single points in HSE06, DD-PBE0, HISS, with the search for lower states, in our DFT code (175 atoms): 53 s on one H100.", "HSE06 relaxation and single point, in our DFT code (175 atoms): 26 s on one H100.", "r²SCAN force constants by finite differences, in our DFT code, 2 runs (174 to 175 atoms): 288 to 682 s each on 8 vCPUs (AMD EPYC, Intel Xeon).", "the molecule Cl₂ in each method, with its modes, in our DFT code (2 atoms): 248 s on 8 vCPUs (Intel Xeon).", "rough r²SCAN relaxations of a search, in our DFT code (174 atoms): 11 s on one H200.", "r²SCAN relaxation and single point, in our DFT code (174 atoms): 15 s on one H200.", "single points in HSE06, DD-PBE0, HISS, with the search for lower states, in our DFT code (174 atoms): 43 s on one H200.", "HSE06 relaxation and single point, in our DFT code (174 atoms): 33 s on one H200.", "single points in r²SCAN, HSE06, DD-PBE0, HISS, with the search for lower states, in our DFT code (174 atoms): 137 s on one H200.", "single points in HSE06, with the search for lower states, in our DFT code (174 atoms): 41 s on one H200."]}